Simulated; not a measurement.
{"title": "A matched pair for the selective deposition of Si: Si₃H₈, with no inhibitor, on bare Si and on SiOCH", "precursor": "Si₃H₈ [trisilane]", "series": ["Selective deposition: each precursor, with no inhibitor, on two surfaces. The first is bare Si(100), with buckled dimers (p(2×2)), and the second is methylated amorphous SiO₂ (a model of SiOCH), with 2.8 Si–CH₃ and 1.4 OH per nm²", "Selective deposition: Si₃H₈ [trisilane], with no inhibitor, on two surfaces. The first is bare Si(100), with buckled dimers (p(2×2)), and the second is each member in turn"], "method": "Plane-wave PAW DFT, on periodic slabs. Learned potentials quenched any glass and proposed the poses and paths, and r²SCAN+rVV10 refined the lowest, so it gives the structures, bond lengths and charges. The other functionals' energies are single points on those structures, with hybrids only where the slab has a gap. A lower pose or path may exist, and only a few sorts of first reaction were searched.", "known_errors": "Such calculations failed our test of whether they predict a measured selectivity. A kinetic rule, which we fixed beforehand, turned their energies into a call of growth on one surface, on the other, or with no selectivity. It was right for 22 of 50 published cases (44%), where always saying “no selectivity” is right for 25. Of the 25 selective cases it got 6 and had 3 backwards, and it called 9 of the other 25 selective. Where all the functionals agreed it was right for 19 of 38. On 24 further cases it got 11, as does that same guess. This tests the slabs, the energies and that rule together, and says nothing of any one energy's accuracy. The simpler comparisons of rates that are given here weren't tested themselves, and neither they nor the methods' agreement should be read as a forecast of whether or where a film grows. Each surface is one small, ideal patch, which is taken to stay as it is. A rate is that of the most reactive site that was found, however scarce, so a face with few such sites can seem as reactive as one with many. Steps, grain boundaries, dirt, later reactions, the precursor's decomposition in the gas and the growth of nuclei are left out, so a ratio of first steps' rates isn't a film's selectivity. This method's transition states missed our check against measurements: r²SCAN+rVV10 put 18 of 19, mostly of small molecules on silicon and metals, lower against the gas than experiments do, and was off by 0.38 eV on average (76% of their mean size, or 3.7 decades in a rate at 250 °C), and rev-vdW-DF2 by 0.30 eV (59%). A second check judged r²SCAN+rVV10's mean errors by pass marks that we fixed beforehand. Its measurements are mostly of small molecules, and its desorptions mostly of weakly bound ones, near 200 K. The 55 free-energy barriers to desorption from metals were 22% off, mostly too high, which passes, but is no better than guessing one value for all (rev-vdW-DF2 was 30% off, mostly too low, and misses). Without Au and Ag r²SCAN+rVV10's error is 32%, which would miss. The 31 on bare oxides and graphite were 18% off, which passes (rev-vdW-DF2 was 29% off, and misses). The 20 prefactors of desorption were 1.5 decades off, mostly too high, which only just passes, but is no better than guessing one value for all. The 16 free-energy barriers to a first reaction on metals were 26% off, mostly too low, which misses (rev-vdW-DF2 was 26% off, mostly too low, and misses). The 14 free-energy barriers to a layer's decomposition on metals were 51% off, mostly too high, which misses, and is no better than guessing one value for all (rev-vdW-DF2 was 50% off, and misses). The worst was four times too high, in a perfect layer that left its fragments no free site, and 3 more layers gave no value. The 10 chances that a precursor reacts at a collision were 4.2 decades off, too high in 8, which misses, and is no better than guessing one value for all (rev-vdW-DF2 was 4.0 decades off, too high in 8, and misses). About half of those references are our estimates from the dose that saturates a face, whereas the calculation is for its best site. The 12 chances that H₂ or CH₄ reacts at a collision with a metal were 1.6 decades off, too high in 12, which passes (rev-vdW-DF2 was 1.0 decades off, too high in 10, and passes). The 43 full layers' densities were 27% off, which misses. On metals the outcome was right for 42 of 43 molecules that react on heating, and 18 of 27 that leave whole, which misses. Another 5 of its slowest cases hadn't ended. No rate was checked for a precursor of Mo, Ru or Hf, on a native oxide, or for any precursor on a layer. The SiOCH slab may not be in its lowest form. ", "definitions": "Energies are electronic ones, in eV, with no zero-point term. A binding energy, a top and a reaction energy count from the surface and the molecule apart, and are negative where they lie lower. A reaction's top is its highest saddle, or what stands in for one, and its products may lie higher still. Its barrier is that top above the whole molecule's bound state, as it's given. No barrier was searched between that state and the gas or a path's start, so the desorption barrier is taken as the binding's size. A reaction's values are those of the site where its path was followed, and its product may lie lower at another. A table of the fastest reaction's rates takes each method's own fastest at each temperature. A star marks what is bound to the surface, and ·H a molecule or ligand that has taken up a hydrogen.", "rates": {"about": "Rates are by transition-state theory, from each named method's energies on r²SCAN+rVV10's structures, with a value for each temperature. The spread is the range of the methods' logarithms. rev-vdW-DF2 and optB88-vdW are close kin, so their agreement shows little. Gases are ideal, with their translation, rigid rotation, symmetry number and spin. Calculated vibrations are r²SCAN+rVV10's harmonic ones, of the whole molecule and of the surface's light atoms that it engages. A small imaginary one counts as real, and any under 50 cm⁻¹ is raised to that. Estimated vibrations come from a rule of ours, which turns a gas's rigid motions into soft vibrations and is fitted to calculated ones, so their prefactors are only typical ones. On 919 calculated states, most of them outside that fit, it misses the free energy's thermal part by 12% on average (about 13-fold in a rate at 280 °C), and by far more with bulky ligands, so it's shifted to match a like calculated state where there is one. Every site is taken to cover 0.2 nm², to match the calculated one, to ignore its neighbours and to trap each molecule that strikes it while it's empty. Desorption follows from that by detailed balance. “At once” marks a constant over kT/h, about 10¹³ s⁻¹, where this theory fails and no spread is given. A reaction's rate is how fast an unreacted site is converted for good, if that were its only reaction. A product can fall back until its by-product leaves, or until a further step uses it up, which is assumed to take a second. Only the time that a site spends unreacted is counted, so a rate can exceed that step's. The rate includes the wait for a molecule, so it can't exceed the collisions, and methods that all reach that limit may still differ on the barrier. Tunnelling, other conformers and a weakly bound molecule's free gliding are left out, so the spread isn't the whole error. These are single steps on an ideal face, and not rates of growth.", "celsius": [400, 500, 600], "pressures_Pa": {"precursor": 10}}, "surfaces": {"bare Si": {"is": "bare Si(100), with buckled dimers (p(2×2))", "note": "The p(2×2) buckling stands in for the real face's closely related c(4×2).", "slab's_band_edges_from_the_vacuum_eV": {"r²SCAN+rVV10": {"highest_filled": -5.35, "lowest_empty": -4.9}, "HSE06-D3(BJ)": {"highest_filled": -5.51, "lowest_empty": -4.7}}}, "SiOCH": {"is": "methylated amorphous SiO₂ (a model of SiOCH), with 2.8 Si–CH₃ and 1.4 OH per nm²", "note": "This is one patch of 1.5 nm² of one glass, whose sites differ from each other and from other patches'. It has strained small rings, and hollows about 5 Å deep. Its methyls are all on top, where a real low-k film also has them inside, and often pores.", "slab's_band_edges_from_the_vacuum_eV": {"r²SCAN+rVV10": {"highest_filled": -7.73, "lowest_empty": -1.43}, "HSE06-D3(BJ)": {"highest_filled": -8.57, "lowest_empty": -1.24}}}}, "precursor_on_the_clean_surfaces": {"SiOCH": {"cell": "1.45 nm², 109 atoms before the gas, 1×1 k-points and 540 eV", "whole_molecule": {"held_by": "1 dihydrogen bond between its H and the face's H", "shortest_distances_Å": {"its H to the face's H": 1.96}, "binding_energy_eV": {"r²SCAN+rVV10": -0.48, "rev-vdW-DF2": -0.49, "optB88-vdW": -0.71, "HSE06-D3(BJ)": -0.68, "ωB97M-V": -0.57, "spread": "0.23 eV (48%)"}, "vibrations": "calculated", "desorption": {"log10_rate_constant_per_second": {"r²SCAN+rVV10": ["at once", "at once", "at once"], "rev-vdW-DF2": ["at once", "at once", "at once"], "optB88-vdW": [12.2, 12.7, 13.1], "HSE06-D3(BJ)": [13.0, "at once"], "ωB97M-V": ["at once", "at once", "at once"]}}}, "fastest_reaction_by_r²SCAN+rVV10_at_500_C": {"equation": "O–H* + Si₃H₈ → O–SiH(SiH₃)₂* + H₂", "sort": "exchange of its H with the face's O–H", "lengths_at_its_top_Å": {"O–H, parting": 1.11, "Si–H, parting": 1.73, "H–H, forming": 1.18, "Si–O, forming": 1.88}, "barrier_eV": {"r²SCAN+rVV10": 1.59, "rev-vdW-DF2": 1.59, "optB88-vdW": 1.65, "HSE06-D3(BJ)": 1.66, "ωB97M-V": 1.76, "spread": "0.17 eV (11%)"}, "reaction_energy_with_the_by_product_in_the_gas_eV": {"r²SCAN+rVV10": -0.97, "rev-vdW-DF2": -0.96, "optB88-vdW": -1.18, "HSE06-D3(BJ)": -1.05, "ωB97M-V": -1.02, "spread": "0.22 eV (23%)"}, "desorption_barrier_of_the_by_product_eV": {"r²SCAN+rVV10": 0.05, "rev-vdW-DF2": 0.06, "optB88-vdW": 0.09, "HSE06-D3(BJ)": 0.08, "ωB97M-V": 0.07, "spread": "0.04 eV"}, "vibrations": "calculated", "log10_prefactor_per_second_at_500_C": 12.0}, "other_reactions": [{"equation": "O–H* + Si₃H₈ → O–SiH₂(SiH₃)* + SiH₄", "r²SCAN+rVV10": {"reaction_energy_with_the_by_product_in_the_gas_eV": -1.08}}]}}, "run_times": {"about": "Measured hours of all the calculations that this pair draws on, most of which other records share. A card is a GPU.", "programs": ["dft", "dft", "PET-MAD-S 1.6.0", "simple-dftd3 1.7"], "r²SCAN+rVV10": {"core_hours": 269.77}, "rev-vdW-DF2": {"core_hours": 7.46}, "optB88-vdW": {"core_hours": 11.68}, "HSE06-D3(BJ)": {"core_hours": 43.66}, "ωB97M-V": {"core_hours": 33.24, "card_hours": 0.01}, "searches, and other runs": {"core_hours": 88.32, "card_hours": 0.12}}}